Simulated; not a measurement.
{"formula": "Mo3Al", "space_group": "Pm-3n", "property": "plasma frequency and Fermi velocity", "method": {"name": "r²SCAN", "program": "The DFT code and BoltzTraP2 26.3.1", "known_error": "In our tests on 28 metals, its plasma frequencies missed the measured ones by 13% in the median and were mostly too high, most of all in the magnets Fe and FeSn, at 1.7 and 2.6 times the measured."}, "notes": ["BoltzTraP2 interpolated the bands from 408 irreducible k-points. The sums over the Fermi surface are at 300 K, without spin–orbit coupling. The plasma frequency is Drude's, unscreened. All electrons are taken to have one mean free path λ, which isn't calculated. Correlations that make electrons heavier are left out."], "values": {"plasma_frequency_eV": 4.2, "rms_fermi_velocity_1e5_m_per_s": 4.95, "resistivity_times_mean_free_path_1e-16_ohm_m2": 14.4}, "structure": {"cell": {"a": 4.946}, "sites": [["Mo", "6c", 0.25, 0, 0.5], ["Al", "2a", 0, 0, 0]], "relaxed_in": "r²SCAN", "starting_structure": "a calculated one from the Materials Project"}, "ground_state": {"method": "r²SCAN", "program": "dft", "energy_above_hull_meV_per_atom": 0, "magnetic_order": "none"}, "run_times": {"this_property": ["r²SCAN single point with band energies, 5 runs (8 atoms, 500 k-points): from 5 s (bands at 40 k-points) to 13 s (bands at 168 k-points) on 4 vCPUs, summing to 44 s.", "r²SCAN single point with band energies, 4 runs (8 atoms, 500 k-points): from 4 s to 12 s (both of those: bands at 320 k-points) on 16 vCPUs, summing to 29 s.", "BoltzTraP2, band interpolation and Boltzmann transport, 4 runs (8 atoms, 5 bands): from 5 s (40 irreducible k-points) to 8 s (408 irreducible k-points) on 4 vCPUs (AMD EPYC), summing to 23 s.", "Together these used 12 vCPU-minutes."]}}